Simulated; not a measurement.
{"formula": "Ga2ThCl6", "space_group": "P2_1/c", "property": "orbital make-up of the electronic states", "method": {"name": "r²SCAN+rVV10, with Löwdin's projections of the states", "program": "our DFT code", "known_error": "In our tests on 61 crystals, our DFT code and VASP agreed within 0.05 eV on a centre and 1 point on a share nine times in ten, but another choice of orbitals often changes a share by 10 to 60% of itself, and typically moves a centre by 0.1 eV, or by 0.3 for an early metal's d and 0.7 for a metal's p."}, "notes": ["Our DFT code projects the states on free atoms' orbitals, made orthogonal by Löwdin's method, and our own script averages over energy, so counts and shares are approximate.", "A shell's centre is the mean energy of the middle 80% of its filled states, over all its element's atoms, and its marks are the means around their 10% and 90% points. Its count includes its share of the bonds, so a formally empty shell has one too.", "Energies are from the valence-band top, and states are counted down to −12 eV, or −17 for Ga 4s, Ga 4p, Th 6d and Cl 3p. A shell may have gaps between its marks, so its centre is a mean and needn't be a level. Weight in a distant band can pull a mark far out, and the centre too.", "The shares of the highest filled and the lowest empty state are means over any states that are degenerate with them. Those within 0.3 eV can differ, since a flatter band nearby can outweigh that state.", "In reality the 5f states of Th are much changed by spin–orbit coupling and by correlation, which are left out, so their figures are only a rough guide.", "The rest of the states lies in shells that aren't named, such as most elements' outer s, or in no orbital, as between the atoms. Most metals' empty p shells aren't projected on, so their neighbours' counts and shares take in part of that weight.", "The d shell of Th is wide enough to take in part of the neighbours' states, so its weight in the filled states can be too high.", "The f shell of Th is empty in the free atom, so its count is mixed in from other states, and its weight in the filled states depends much on the projection.", "r²SCAN puts the empty f levels of Th too low, so their share of the lowest empty states can be too high.", "These states are calculated without spin–orbit coupling, which would split Th 5f and Th 6d.", "The remaining notes are on the crystal's structure and ground state.", "The gap of a halide in r²SCAN+rVV10 is typically 25 to 35% too narrow, by our tests."], "caution": "The crystal's structure or ground state is in some doubt; see the notes after the results.", "structure": {"cell": {"a": 7.352, "b": 5.693, "c": 14.472, "beta": 119.89}, "sites": [["Ga", "4e", 0.3305, 0.1028, 0.8301], ["Th", "2a", 0, 0, 0], ["Cl", "4e", 0.0905, 0.7485, 0.3692], ["Cl", "4e", 0.2623, 0.7547, 0.6712], ["Cl", "4e", 0.3479, 0.2428, 0.0431]], "relaxed_in": "r²SCAN+rVV10", "starting_structure": "a calculated one from the Alexandria database"}, "values": {"filled_shells": {"Ga 4s": {"electrons_per_atom": 1.9, "centre_eV": -2.09, "lower_mark_eV": -4.4, "upper_mark_eV": -0.1}, "Ga 4p": {"electrons_per_atom": 0.8, "centre_eV": null, "lower_mark_eV": null, "upper_mark_eV": -1.2}, "Th 6d": {"electrons_per_atom": 2.0, "centre_eV": null, "lower_mark_eV": null, "upper_mark_eV": -1.5}, "Th 5f": {"electrons_per_atom": 0.6, "centre_eV": -1.73, "lower_mark_eV": -2.7, "upper_mark_eV": -0.6}, "Cl 3p": {"electrons_per_atom": 5.3, "centre_eV": -2.07, "lower_mark_eV": -3.5, "upper_mark_eV": -1.0}}, "shares_within_0.3_eV_of_the_valence_band_top_percent": {"Ga 4s": 47, "Cl 3p": 45, "Th 6d": 3, "Ga 4p": 2, "Th 5f": 2, "the rest": 2}, "shares_within_0.3_eV_of_the_conduction_band_bottom_percent": {"Th 5f": 79, "Ga 4p": 11, "Th 6d": 5, "Cl 3p": 2, "the rest": 3}, "shares_of_the_highest_filled_state_percent": {"Cl 3p": 47, "Ga 4s": 47, "Ga 4p": 2, "Th 5f": 2, "the rest": 1}, "shares_of_the_lowest_empty_state_percent": {"Th 5f": 47, "Th 6d": 23, "Ga 4p": 23, "Cl 3p": 2, "the rest": 5}}, "ground_state": {"method": "r²SCAN+rVV10", "program": "our DFT code", "energy_above_hull_meV_per_atom": 129, "magnetic_order": "none"}, "notes_on_the_results": {"notes": ["Part of Ga 4p lies far down, among the s bands, which pull its lower mark down to −14.1 eV, and can pull its centre too, which comes out at −4.14 eV, so neither is given as a value.", "Part of Th 6d lies far down, among the s bands, which pull its lower mark down to −14.4 eV, and can pull its centre too, which comes out at −4.63 eV, so neither is given as a value.", "The remaining notes are on the crystal's structure and ground state.", "The crystal's relaxation moved far from the starting structure."]}, "run_times": {"this_property": ["Our DFT code, r²SCAN+rVV10 single point with density of states (18 atoms, 60 k-points, 400-point k-mesh for the density of states): 41 s on 16 vCPUs (AMD EPYC)."]}}